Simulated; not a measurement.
{"formula": "La3GaI3", "space_group": "I4_132", "property": "electric field gradients and quadrupole couplings", "method": {"name": "r²SCAN+rVV10", "program": "dft", "known_error": "In our tests on 74 crystals, 83 quadrupole couplings of various elements lay typically 10% from the measured ones, and within 25% four times in five, though small ones can be far off."}, "notes": ["The gradients are for atoms at rest. Vzz is the tensor's principal value of largest size. A coupling is the size of eQVzz/h, for the isotope's tabulated quadrupole moment Q (Stone, IAEA, INDC(NDS)-0833, 2021).", "Spin–orbit coupling is left out, which can move the gradients at and beside I. In our tests it moved some heavy elements' by next to nothing, and Bi's in Bi₂Se₃ by over half."], "caution": "Some of these results are doubtful; see the notes after them.", "structure": {"cell": {"a": 12.711}, "sites": [["La", "24h", 0.125, 0.3875, 0.8625], ["Ga", "8b", 0.875, 0.875, 0.875], ["I", "24g", 0.125, 0.1152, 0.3652]], "relaxed_in": "r²SCAN+rVV10", "starting_structure": "a measured one from the Crystallography Open Database"}, "values": {"sites": {"La": {"Vzz_1e21_V_per_m2": 6.84, "asymmetry": 0.45, "isotope": "139La", "quadrupole_coupling_size_MHz": 34.1, "highest_NQR_line_MHz": 7.15}, "Ga": {"Vzz_1e21_V_per_m2": 0.3, "asymmetry": 0.0, "isotope": "69Ga", "quadrupole_coupling_size_MHz": 1.24, "highest_NQR_line_MHz": 0.618}, "I": {"Vzz_1e21_V_per_m2": 7.37, "asymmetry": 0.02, "Vzz_axis": "towards a neighbouring La", "isotope": "127I", "quadrupole_coupling_size_MHz": 123, "highest_NQR_line_MHz": 36.8}}}, "ground_state": {"method": "r²SCAN+rVV10", "program": "dft", "energy_above_hull_meV_per_atom": 0, "magnetic_order": "none"}, "notes_on_the_results": {"notes": ["Among the atoms of I, Vzz lies along 12 different directions.", "By Löwdin's projections, I's p orbital along the axis of Vzz holds 1.71 electrons, and the two across it 1.77 each on average. These counts move charge from anions to cations, so they compare only between sites with like neighbours, and to about 0.03 electron. In our tests an imbalance of under 0.2 electron followed the gradient poorly.", "At La and Ga, a coarser mesh of k-points may change the gradient by up to a quarter, or by 0.04 × 10²¹ V/m² where it is small."]}, "run_times": {"this_property": ["r²SCAN+rVV10 single point with electric field gradients, 2 runs (28 atoms): 20 s (4×4×4 k-mesh) and 29 s (5×5×5 k-mesh) on 16 vCPUs (AMD EPYC).", "r²SCAN+rVV10 single point (28 atoms, 5×5×5 k-mesh): 94 s on 16 vCPUs (Intel Xeon).", "Together these used 38 vCPU-minutes."]}}